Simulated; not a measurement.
{"formula": "GaCr3VTe8", "space_group": "R3m", "property": "magnetic moments under pressure", "method": {"name": "r²SCAN+rVV10, from cells of slightly less and more volume with the shape and atoms relaxed, at 0 K", "program": "dft", "known_error": "In our tests of r²SCAN on three strongly magnetic metals, the net moment's fall with pressure was within 12% of the measured one in two of them, but three times too small in YFe₂, and in 29 crystals whose d ln m/d ln V was 1 or more, another meta-GGA found no magnetic order in half, and typically differed by a factor of two in the rest."}, "notes": ["The values leave out spin–orbit coupling.", "The remaining notes are on the crystal's structure and ground state.", "r²SCAN+rVV10 can give a metal moments that are too large, or that the real one lacks, and can choose the wrong order."], "caution": "The crystal's structure or ground state is in some doubt; see the notes after the results.", "values": {"log_moment_slope_with_log_volume": 0.58, "hydrostatic_bulk_modulus_GPa": 45.3}, "structure": {"cell": {"a": 7.923, "c": 19.185}, "sites": [["Ga", "3a", 0, 0, 0], ["Cr", "9b", 0.1568, 0.8432, 0.4583], ["V", "3a", 0, 0, 0.6056], ["Te", "3a", 0, 0, 0.3743], ["Te", "3a", 0, 0, 0.8635], ["Te", "9b", 0.1505, 0.8495, 0.7075], ["Te", "9b", 0.1645, 0.8355, 0.2031]], "relaxed_in": "r²SCAN+rVV10", "starting_structure": "a calculated one, made by putting other elements into a structure from the Materials Project or the Crystallography Open Database and relaxing it with the learned potential PET-OMat"}, "ground_state": {"method": "r²SCAN+rVV10", "program": "dft", "energy_above_hull_meV_per_atom": 20, "magnetic_order": "ferromagnetic"}, "notes_on_the_results": {"notes": ["With 2% less and more volume (steps of 0.02 in ln V), and the shape and atoms relaxed, in the same magnetic order, the pressure changes by +0.95 and −0.86 GPa, which is a bulk modulus of 45.3 GPa. Each 1% of volume changes a by 0.32% and c by 0.35%.", "The integral of the spin density's size, which is 1.14 μB per atom, changes by −1.15% when squeezed and by +1.15% when stretched, so d ln m/d ln V is 0.58. The net moment changes by −0.009 and +0.006 μB per formula unit.", "The remaining notes are on the crystal's structure and ground state.", "The V ions lie on a symmetry axis and, by a rough count from the net moment, may have their d level partly filled, and no run started from a Jahn–Teller distortion that alternates from ion to ion. So r²SCAN+rVV10 could have missed a gap that needs such a distortion, or an order of the orbitals or charges.", "Spin–orbit coupling takes the ground state's density of states at the Fermi level from 0.15 to 0.26 per eV per atom."]}, "run_times": {"this_property": ["r²SCAN+rVV10 relaxation in a fixed cell, 5 runs (13 atoms, 7×7×7 k-mesh, spin-polarised): from 78 s (3 steps) to 2.4 min (6 steps) on 16 vCPUs (AMD EPYC), summing to 9.3 min."]}}